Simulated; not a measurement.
{"formula": "CaZn3Sb3", "space_group": "P6_3/m", "property": "orbital make-up of the electronic states", "method": {"name": "r²SCAN+rVV10, with Löwdin's projections of the states", "program": "our DFT code", "known_error": "In our tests on 61 crystals, our DFT code and VASP agreed within 0.05 eV on a centre and 1 point on a share nine times in ten, but another choice of orbitals often changes a share by 10 to 60% of itself, and typically moves a centre by 0.1 eV, or by 0.3 for an early metal's d and 0.7 for a metal's p."}, "notes": ["Our DFT code projects the states on free atoms' orbitals, made orthogonal by Löwdin's method, and our own script averages over energy, so counts and shares are approximate.", "A shell's centre is the mean energy of the middle 80% of its filled states, over all its element's atoms, and its marks are the means around their 10% and 90% points. Its count includes its share of the bonds, so a formally empty shell has one too.", "In our tests against measurement (in arXiv:1505.05245 and arXiv:2007.11150), r²SCAN put the d states of Zn and Cd 1.6 to 3.2 eV too high.", "Energies are from the Fermi level, and states are counted down to −17 eV. A shell may have gaps between its marks, so its centre is a mean and needn't be a level. Weight in a distant band can pull a mark far out, and the centre too.", "Densities of states are of both spins, and are converged to about 5%, except beside narrow peaks and in dips. Those at the Fermi level are averaged over about 0.1 eV, so beside a steep edge they take in its tail.", "The rest of the states lies in shells that aren't named, such as most elements' outer s, or in no orbital, as between the atoms. Most metals' empty p shells aren't projected on, so their neighbours' counts and shares take in part of that weight.", "The empty d shell of Ca is projected on for the shares, and not for the counts.", "The d shell of Ca is wide enough to take in part of the neighbours' states, so its weight at the Fermi level can be too high.", "These states are calculated without spin–orbit coupling, which would split Sb 5p."], "values": {"filled_shells": {"Zn 3d": {"electrons_per_atom": 10.0, "centre_eV": -7.36, "lower_mark_eV": -7.5, "upper_mark_eV": -7.1}, "Sb 5s": {"electrons_per_atom": 1.8, "centre_eV": -9.17, "lower_mark_eV": -10.4, "upper_mark_eV": -4.5}, "Sb 5p": {"electrons_per_atom": 4.4, "centre_eV": -2.31, "lower_mark_eV": -5.4, "upper_mark_eV": -0.4}}, "states_at_the_fermi_level_per_eV_per_atom": 0.41, "mean_states_per_eV_per_atom_in_ranges_from_the_fermi_level": {"−1.5 to 0 eV": 0.51, "−0.3 to 0 eV": 0.48, "0 to 0.3 eV": 0.34, "0 to 1.5 eV": 0.098}, "shares_at_the_fermi_level_percent": {"Sb 5p": 85, "Ca 3d": 5, "Zn 3d": 3, "Sb 5s": 1, "the rest": 7}, "states_at_the_fermi_level_per_eV_per_atom_of_its_element": {"Ca 3d": 0.15, "Zn 3d": 0.026, "Sb 5s": 0.009, "Sb 5p": 0.81}}, "structure": {"cell": {"a": 10.453, "c": 4.284}, "sites": [["Ca", "2c", "1/3", "2/3", 0.25], ["Zn", "6h", 0.4213, 0.0618, 0.25], ["Sb", "6h", 0.4011, 0.3012, 0.25]], "relaxed_in": "r²SCAN+rVV10", "starting_structure": "a calculated one from the Alexandria database"}, "ground_state": {"method": "r²SCAN+rVV10", "program": "our DFT code", "energy_above_hull_meV_per_atom": 142, "magnetic_order": "none"}, "notes_on_the_results": {"notes": ["Within 1.5 eV of the Fermi level the density of states, per eV and atom and averaged over about 0.1 eV, is highest (0.66) at −1.35 eV. It stays above half of that from −2.63 to +0.18 eV, which reaches beyond those 1.5 eV. Unaveraged, it is under 0.002, as in a gap or a very light band, from about +0.89 to +1.34 eV."]}, "run_times": {"this_property": ["Our DFT code, r²SCAN+rVV10 single point with density of states, 2 runs (14 atoms, 128 k-points, 960-point k-mesh for the density of states): 19 to 41 s each on 16 vCPUs.", "Of these, the runs added for the analysis of the shells (methods run: r²SCAN+rVV10) used 11 vCPU-minutes.", "Of these, the runs added for the analysis of the Fermi level (methods run: r²SCAN+rVV10) used 5.1 vCPU-minutes.", "A calculation may also rest on runs that weren't added for it."]}}